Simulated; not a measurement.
{"formula": "C14H19BrO4", "space_group": "P2_1", "property": "band gap", "method": {"name": "HSE06, without phonons or spin–orbit coupling, but for the values that name the coupling", "program": "dft", "known_error": "In our tests on crystals of molecules or rare-gas atoms, HSE06's gap was 2 to 4.6 eV narrower than our G₀W₀'s and 3.8 narrower than one measured band gap, though 0.3 above one edge of absorption."}, "notes": ["Coordinates of k are in the reciprocal axes of the conventional cell."], "structure": {"cell": {"a": 7.085, "b": 8.565, "c": 11.042, "beta": 105.15}, "sites": [["C", "2a", 0.0275, 0, 0.0489], ["C", "2a", 0.0479, 0.7268, 0.5413], ["C", "2a", 0.1137, 0.9895, 0.1891], ["C", "2a", 0.1678, 0.1964, 0.514], ["C", "2a", 0.1856, 0.0061, 0.9779], ["C", "2a", 0.2153, 0.1606, 0.6526], ["C", "2a", 0.2609, 0.117, 0.2383], ["C", "2a", 0.316, 0.3623, 0.2798], ["C", "2a", 0.3287, 0.137, 0.0229], ["C", "2a", 0.3595, 0.1149, 0.381], ["C", "2a", 0.3949, 0.2907, 0.4101], ["C", "2a", 0.3999, 0.5528, 0.8078], ["C", "2a", 0.4153, 0.1546, 0.1646], ["C", "2a", 0.4605, 0.3283, 0.2015], ["H", "2a", 0.0028, 0.9914, 0.2411], ["H", "2a", 0.0598, 0.6074, 0.9691], ["H", "2a", 0.0723, 0.4029, 0.9844], ["H", "2a", 0.0751, 0.7488, 0.6416], ["H", "2a", 0.0935, 0.8278, 0.4958], ["H", "2a", 0.1314, 0.6251, 0.5254], ["H", "2a", 0.1228, 0.0192, 0.8773], ["H", "2a", 0.1341, 0.0572, 0.6676], ["H", "2a", 0.1732, 0.2574, 0.7039], ["H", "2a", 0.2696, 0.8967, 0.9934], ["H", "2a", 0.2648, 0.482, 0.2805], ["H", "2a", 0.2994, 0.6036, 0.857], ["H", "2a", 0.327, 0.5508, 0.708], ["H", "2a", 0.3714, 0.1401, 0.69], ["H", "2a", 0.3881, 0.8452, 0.7449], ["H", "2a", 0.4341, 0.4022, 0.1182], ["H", "2a", 0.4306, 0.4329, 0.8398], ["H", "2a", 0.4897, 0.0417, 0.4059], ["H", "2a", 0.4529, 0.8225, 0.5467], ["O", "2a", 0.1524, 0.2625, 0.2238], ["O", "2a", 0.2302, 0.0668, 0.4516], ["O", "2a", 0.2799, 0.328, 0.4933], ["O", "2a", 0.3856, 0.2196, 0.9503], ["Br", "2a", 0.2403, 0.7835, 0.2334]], "relaxed_in": "r²SCAN+rVV10", "starting_structure": "a measured one from the Crystallography Open Database"}, "values": {"band_gap_eV": 5.2, "gap_type": "indirect, but nearly direct", "valence_top_at": "zone-boundary point k = (0.5, 0, −0.5)", "conduction_bottom_at": "zone-boundary point k = (0, 0, 0.5)", "least_direct_gap_eV": 5.22, "least_direct_gap_at": "zone-boundary point k = (0, 0, 0.5)", "band_gap_with_spin_orbit_eV": 5.2}, "ground_state": {"method": "r²SCAN+rVV10", "program": "dft", "energy_above_hull_meV_per_atom": 185, "band_gap_eV": 3.87, "magnetic_order": "none"}, "notes_on_the_results": {"notes": ["Spin–orbit coupling doesn't change the gap in r²SCAN on this structure, and so is taken not to change HSE06's.", "The remaining notes are on the crystal's structure and ground state.", "Its volume ends 5% smaller than in the measured structure from which it began. The calculation leaves out thermal and zero-point expansion."]}, "run_times": {"this_property": ["HSE06 single point with band energies (76 atoms, 12 k-points, bands at 6 k-points): 81 s on 32 vCPUs (Intel Xeon).", "r²SCAN single point, 2 runs (76 atoms): 15 s (16 k-points) and 61 s (72 k-points) on 16 vCPUs (Intel Xeon).", "r²SCAN single point with band energies, 3 runs (76 atoms, 16 k-points): from 30 s (bands at 15 k-points) to 88 s (bands at 70 k-points) on 16 vCPUs (Intel Xeon), summing to 2.9 min.", "r²SCAN+SOC single point with band energies (76 atoms, 16 k-points, with a search for the band edges over many further k-points): 6.2 min on 16 vCPUs (Intel Xeon).", "Together these used 3.5 vCPU-hours.", "Of these, the runs added for a study of the band edges with spin–orbit coupling (methods run: r²SCAN, r²SCAN+SOC) used 2.8 vCPU-hours.", "A calculation may also rest on runs that weren't added for it."]}}